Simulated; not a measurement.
{"formula": "Pd2MnAl", "space_group": "P4/mmm", "property": "plasma frequency and Fermi velocity", "method": {"name": "r²SCAN", "program": "The DFT code and BoltzTraP2 26.3.1", "known_error": "In our tests on 28 metals, its plasma frequencies missed the measured ones by 13% in the median and were mostly too high, most of all in the magnets Fe and FeSn, at 1.7 and 2.6 times the measured."}, "notes": ["BoltzTraP2 interpolated the bands from 175 irreducible k-points. The sums over the Fermi surface are at 300 K, without spin–orbit coupling. The plasma frequency is Drude's, unscreened. All electrons are taken to have one mean free path λ, which isn't calculated. Correlations that make electrons heavier are left out.", "These are the figures of the magnetic order that is given, and can change much with that order.", "The remaining notes are on the crystal's structure and ground state.", "r²SCAN can give a metal moments that are too large, or that the real one lacks, and can choose the wrong order."], "caution": "The crystal's structure or ground state is in some doubt; see the notes after the results.", "structure": {"cell": {"a": 4.461, "c": 2.925}, "sites": [["Pd", "2e", 0, 0.5, 0.5], ["Mn", "1a", 0, 0, 0], ["Al", "1c", 0.5, 0.5, 0]], "relaxed_in": "r²SCAN", "starting_structure": "a calculated one from the Alexandria database"}, "values": {"plasma_frequency_eV": 5.8, "rms_fermi_velocity_1e5_m_per_s": 6.91, "resistivity_times_mean_free_path_1e-16_ohm_m2": 11.1, "lowest_plasma_frequency_eV": 3.94, "highest_plasma_frequency_eV": 6.53, "resistivity_times_mean_free_path_along_best_axis_1e-16_ohm_m2": 9.24, "resistivity_times_mean_free_path_along_worst_axis_1e-16_ohm_m2": 19.0}, "ground_state": {"method": "r²SCAN", "program": "dft", "energy_above_hull_meV_per_atom": 29, "magnetic_order": "antiferromagnetic"}, "notes_on_the_results": {"notes": ["The plasma frequency is 6.53 eV in the ab plane and 3.94 along c, with a root mean square of 5.80. On their own k-mesh, these sums have 0.39 states per eV and atom at the Fermi level.", "The resistivity times λ is 9.24 × 10⁻¹⁶ Ω m² in the ab plane and 19.0 along c, with a harmonic mean of 11.1.", "The remaining notes are on the crystal's structure and ground state.", "The crystal's relaxation moved far from the starting structure.", "Another structure of this formula, one from the Materials Project in space group Fm-3m, lies 12 meV per atom below the crystal."]}, "run_times": {"this_property": ["r²SCAN single point with band energies, 3 runs (8 atoms, 768 k-points, spin-polarised): from 10 s (bands at 75 k-points) to 20 s (bands at 175 k-points) on 16 vCPUs, summing to 42 s.", "BoltzTraP2, band interpolation and Boltzmann transport, 2 runs (8 atoms, 12 bands): 17 s (175 irreducible k-points) and 20 s (75 irreducible k-points) on 4 vCPUs (AMD EPYC).", "Together these used 14 vCPU-minutes."]}}